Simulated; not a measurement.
{"formula": "Ta3NbSe2", "space_group": "P4mm", "property": "one free layer's structure and bands, and the energy to peel it off the crystal", "method": {"name": "r²SCAN+rVV10", "program": "dft", "known_error": "In our tests its exfoliation energies lay within the wide scatter of measurements for three crystals and 35% under the one measurement for a fourth, and of gapless layers only graphene has been compared, whose work function it put 0.3 eV too low."}, "notes": ["The layer is polar, so its work functions are for its lower face and then its upper one, by the heights in its structure.", "The layer's values leave out spin–orbit coupling.", "The shortest contact between the crystal's layers is Se–Se.", "The layer was relaxed with about 14 Å of vacuum between its images, keeping its symmetry, and wasn't tested for distortions or unstable vibrations. Its cell is converged to about 0.3% by its stress, with any steps made between relaxations in fixed cells.", "The space group and the ground state are the bulk crystal's, as are the sizes of the errors in the later notes, though their warnings about the method hold for the layer too."], "values": {"exfoliation_energy_meV_per_Å2": 34.7, "exfoliation_energy_meV_per_atom": 66, "layer_band_gap_eV": 0.0, "layer_states_at_fermi_level_per_eV_per_atom": 0.68, "layer_work_function_eV": [3.89, 3.78], "layer_step_in_vacuum_level_eV": 0.11, "layer_magnetic_order": "none", "layer_thickness_between_outermost_nuclei_Å": 7.2, "layer_strain_when_freed_percent": 0.0, "layer_spacing_in_the_crystal_Å": 9.94, "shortest_contact_between_layers_Å": 3.64}, "structure": {"free_layer": {"layer_group_in_its_standard_setting": "p4mm", "cell": {"a": 3.372, "b": 3.372, "gamma": 90.0}, "columns": ["element", "x", "y", "height_Å"], "atoms": [["Ta", 0.0, 0.0, -0.767], ["Ta", 0.5, 0.5, 0.761], ["Ta", 0.0, 0.0, 2.372], ["Nb", 0.5, 0.5, -2.422], ["Se", 0.0, 0.0, -3.602], ["Se", 0.5, 0.5, 3.602]], "relaxed_in": "r²SCAN+rVV10"}, "bulk_crystal": {"cell": {"a": 3.372, "c": 9.945}, "sites": [["Ta", "1a", 0, 0, 0], ["Ta", "1a", 0, 0, 0.3169], ["Ta", "1b", 0.5, 0.5, 0.1536], ["Nb", "1b", 0.5, 0.5, 0.8326], ["Se", "1a", 0, 0, 0.7157], ["Se", "1b", 0.5, 0.5, 0.4388]], "relaxed_in": "r²SCAN+rVV10", "starting_structure": "a calculated one, made by putting other elements into a structure from the Materials Project or the Crystallography Open Database and relaxing it with the learned potential PET-OMat"}}, "ground_state": {"method": "r²SCAN+rVV10", "program": "dft", "energy_above_hull_meV_per_atom": 7, "magnetic_order": "none"}, "run_times": {"this_property": ["r²SCAN+rVV10 single point, 2 runs (6 atoms, 2,023 k-points): 12 to 33 s each on 16 vCPUs (AMD EPYC).", "r²SCAN+rVV10 single point, 4 runs (6 atoms, 289 k-points, cell with vacuum): from 17 s to 34 s (spin-polarised) on 4 vCPUs (AMD EPYC), summing to 99 s.", "r²SCAN+rVV10 relaxation in a fixed cell, 2 runs (6 atoms, 289 k-points, cell with vacuum): 9 s (4 steps) and 12 s (5 steps) on 16 vCPUs (AMD EPYC).", "r²SCAN+rVV10 single point with band energies (6 atoms, 289 k-points, bands at 120 k-points, cell with vacuum): 16 s on 16 vCPUs (AMD EPYC).", "Together these used 28 vCPU-minutes."]}}